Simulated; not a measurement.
{"formula": "Ca(OH)2", "space_group": "P-3m1", "property": "a first look at the phonon spectrum and its stability", "method": {"name": "harmonic phonons in a learned potential, starting from the crystal as relaxed in r²SCAN+rVV10", "program": "the learned potential PET-MAD", "settings": {"potential": "PET-MAD"}, "run_in": "PET-MAD", "by_quantity": ["standard entropy: PET-MAD, harmonic, on a structure that the potential relaxed and DFT didn't, at 298 K", "heat capacity: PET-MAD, harmonic, at constant volume, on a structure that the potential relaxed and DFT didn't, at 298 K", "highest phonon at Γ without LO–TO splitting: PET-MAD, harmonic, on a structure that the potential relaxed and DFT didn't"], "in_general": "The potential, and not DFT, relaxes the crystal. Force constants come from moving each atom in a supercell. A potential has no electric fields or spins, so the LO–TO splitting is missing. In PET-MAD, 14 of 217 non-magnetic crystals known at room temperature have imaginary modes, and nine in ten of the stable ones' entropies lie within 8% of measured ones (CRC Handbook; Robie and Hemingway, 1995). The potential gives the forces, and no DFT is run. Our own scripts relax the crystal, and find the force constants and frequencies at the calculated wavevectors. phonopy interpolates, and the scripts sum over its modes.", "caveats": ["The potential has no electric fields, so a polar insulator's LO–TO splitting is missing, and the top of its spectrum may be too low. PET-MAD learned no dispersion forces, so the low modes that move whole layers, chains or molecules are unsure."]}, "notes": ["Harmonic phonons in the learned potential PET-MAD, which learned r²SCAN, from moving each atom in a supercell at least 9 Å across. The potential itself relaxed the crystal, to 10.81 Å³ per atom, and every value here is for that structure, which DFT didn't relax. The potential has no electric fields, so a polar insulator's LO–TO splitting is missing, and the top of its spectrum may be too low. PET-MAD learned no dispersion forces, so the low modes that move whole layers, chains or molecules are unsure.", "Dispersion: every mode's frequency in cm⁻¹ along three lines from Γ, in the reciprocal axes of the conventional cell, up to the wave that doubles the primitive cell. A point with * is interpolated. On a superlattice under 10 Å across, a low mode with * can be off by half or more, as one was in HfVGe."], "structure": {"cell": {"a": 3.568, "c": 4.762}, "sites": [["Ca", "1a", 0, 0, 0], ["O", "2d", "1/3", "2/3", 0.2402], ["H", "2d", "1/3", "2/3", 0.4426]], "relaxed_in": "r²SCAN+rVV10", "starting_structure": "a measured one from the Crystallography Open Database"}, "values": {"has_no_imaginary_phonon_by_a_learned_potential": true, "lowest_optical_phonon_at_Γ_(negative_if_imaginary)_by_a_learned_potential_in_cm⁻¹": 254, "highest_phonon_at_Γ_without_the_LO_shift_by_a_learned_potential_in_cm⁻¹": 3828, "lowest_phonon_among_the_waves_that_double_the_cell_(negative_if_imaginary)_by_a_learned_potential_in_cm⁻¹": 53, "most_imaginary_phonon_(negative_or_0_if_there_is_none)_by_a_learned_potential_in_cm⁻¹": 0, "top_of_the_phonon_spectrum_by_a_learned_potential_in_cm⁻¹": 3828, "mean_phonon_frequency_by_a_learned_potential_in_cm⁻¹": 816, "ratio_of_the_lowest_phonon_gap's_upper_edge_to_its_lower_(1_if_there_is_no_gap)_by_a_learned_potential": 4.62, "zero-point_energy_by_a_learned_potential_in_meV_per_atom": 151.8, "vibrational_entropy_at_298_K_by_a_learned_potential_in_J/(K·mol_of_atoms)": 16.4, "harmonic_heat_capacity_at_298_K_by_a_learned_potential_in_J/(K·mol_of_atoms)": 16.7}, "notes_on_the_results": {"notes": ["Stability: no mode is imaginary at the wavevectors that were calculated, and the interpolation finds none between them, though it can miss a weak instability to a uniform strain.", "At Γ the optical modes are at 254 (×2), 293 (×2), 357, 362, 366 (×2), 702 (×2), 3802 and 3828 cm⁻¹. No mode elsewhere is higher.", "On the zone's boundary, where a wave doubles the cell, the lowest mode at each point is 53 cm⁻¹ at A, 118 cm⁻¹ at L and 127 cm⁻¹ at M. The softest has 55% of its kinetic energy on Ca and 44% on O, and moves the atoms mostly perpendicular to c.", "Branches, with each element's share of their kinetic energy: 13 from 0 to 823 cm⁻¹ (45% O, 32% H, 23% Ca); 2 from 3802 to 3828 cm⁻¹ (94% H). The gap between them is 2979 cm⁻¹ wide, and the frequency of its upper edge is 4.62 times that of its lower edge.", "The mean frequency is 816 cm⁻¹. By element it is 221 for Ca, 349 for O and 1582 for H. At 298 K the root-mean-square displacement along one axis, averaged over all directions, is 0.097 Å for Ca, 0.108 Å for O and 0.208 Å for H. The displacements are rough, since they rest on long waves that slide layers, chains or molecules past one another.", "The zero-point energy is 151.8 meV per atom, and the vibrational free energy, with it, is 130 meV per atom at 298 K, 56 at 600 K and −89 at 1000 K. At 298 K the entropy is 16.4 and the heat capacity at constant volume 16.7 J/(K·mol of atoms), which is 67% of 3R. These leave out anharmonicity, thermal expansion and any part of the electrons or spins.", "Along (ζ, 0, 0), ζ = 0: 0 (×3), 254 (×2), 293 (×2), 357, 362, 366 (×2), 702 (×2), 3802, 3828; ζ = 1/8*: 35, 67, 94, 250, 261, 299, 325, 342, 348, 356, 448, 705, 714, 3804, 3828; ζ = 1/4*: 75, 117, 166, 247, 279, 303, 303, 326, 330, 369, 552, 722, 738, 3809, 3825; ζ = 3/8*: 110, 138, 222, 248, 276, 292, 293, 305, 318, 373, 568, 749, 755, 3814, 3822; ζ = 1/2: 127, 141, 249, 254, 257, 279, 300, 306, 325, 354, 557, 757, 761, 3817, 3820.", "Along (ζ, ζ, 0), ζ = 0: as above; ζ = 1/6: 83, 128, 183, 263, 269, 288, 303, 309, 331, 369, 589, 701, 765, 3811, 3825; ζ = 1/4*: 98, 181, 227, 256, 260, 267, 289, 313, 323, 360, 620, 681, 808, 3818, 3823; ζ = 1/3: 93, 238 (×2), 256 (×2), 260, 287, 319 (×2), 331, 646 (×2), 823, 3822 (×2); ζ = 1/2: 127, 141, 249, 254, 257, 279, 300, 306, 325, 354, 557, 757, 761, 3817, 3820.", "Along (0, 0, ζ), ζ = 0: as above; ζ = 1/8*: 20 (×2), 43, 252 (×2), 294 (×2), 343, 371 (×2), 387, 700 (×2), 3802, 3828; ζ = 1/4*: 38 (×2), 79, 248 (×2), 296 (×2), 340, 381 (×2), 417, 696 (×2), 3802, 3828; ζ = 3/8*: 49 (×2), 103, 244 (×2), 297 (×2), 344, 392 (×2), 440, 691 (×2), 3803, 3828; ζ = 1/2: 53 (×2), 111, 243 (×2), 298 (×2), 347, 396 (×2), 448, 688 (×2), 3803, 3828."]}, "run_times": {"this_calculation": ["The learned potential PET-MAD, relaxation, and finite-displacement phonons in a supercell (120 atoms, 30 displacements): 20 s on 4 vCPUs (Intel Xeon).", "phonopy, phonon spectrum and thermal properties from given force constants (5 atoms): 2 s on 4 vCPUs (AMD EPYC).", "phonopy, phonon dispersion from given force constants (5 atoms): 2 s on 4 vCPUs (AMD EPYC).", "Together these used 96 vCPU-seconds."]}}